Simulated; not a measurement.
{"series": "the step X–H + H in a bond of the channel → bare X + H₂, in a cell of charge −1 (X is the site's own atom), at the dangling bonds in a stack of Al₂O₃ on As-terminated GaAs(001)", "what_changes": "the site", "about": "These values are gathered from the members' own records, and the series may have further members that aren't given here. A pair of members is compared in the methods that have both. The methods disagree on it if two put it in opposite orders, each by more than any stated margin, and it's otherwise too close to tell if one is within that margin. Signs are counted likewise. A percentage is null where the mean size is within the margin. Agreement between methods doesn't show that they're right.", "quantities": [{"quantity": "the barrier from the start, in eV", "methods_and_checks": ["Plane-wave PAW DFT, with waves that fade out about a cutoff of 510 eV and end at 561, the one k-point (¼, ¼, ¼) and 0.01 eV of Gaussian smearing. A learned potential proposed each route, and r²SCAN and HSE06 each relaxed its ends and its elastic band, unless a member's note says otherwise. The other hybrids are single points on HSE06's path, and the other functionals on r²SCAN's. Each member has its own lowest route, so the partner atoms can differ, as well as what the series changes. A route has a start and an end. Each is this route's own local minimum, with the reactants or the products side by side, and their lowest form can lie well under it. A site alone was relaxed once from the clean stack's structure, with no search for lower forms. Against 10 measured activation energies of H₂'s reaction with dangling bonds and of the H's loss, with zero-point terms, HSE06 was 0.35 eV off on average (16% of their size). That missed our marks, but beat predicting no change between like cases. The others' mean misses were: HISS 0.36 eV (17%), r²SCAN 0.39 eV (18%). At the Si and Ge of a channel, its barriers counted from H₂ in the gas were on average 0.33 eV too low (21%), and its energies to free an H atom 0.48 eV too high (18%). Some of the measured barriers count from H₂ dissolved in the oxide, which could move that first error by 0.1 eV (6%) either way. Those are all in Si, SiGe, SiC or SiO₂, and no other material's, passivant's or step's energy was checked. For Al₂O₃ on As-terminated GaAs(001), the HSE06 barrier for holes from GaAs into amorphous Al₂O₃, as a mean over its interfaces, is 1.01 eV (36%) over the median of 3 laboratories' measurements, which span 0.7 eV. For Al₂O₃ on As-terminated GaAs(001), the HSE06 barrier for electrons from the valence edge of GaAs into amorphous Al₂O₃, as a mean over its interfaces, is 1.87 eV (54%) under the median of 2 laboratories' measurements. On Al₂O₃ on As-terminated GaAs(001): Its faces' As was allowed to bond to the film's metal but not to O, which sets a large dipole. Eight As atoms there are threefold. In HSE06 the film's bands, and probably its defects' levels with them, lie 1.0 eV lower against the channel than on a cation-terminated (001) face, and the barrier for electrons is 0.4 eV in place of 1.4. Measured barriers are nearer the latter."], "members": [{"member": "a dangling bond on As, backed by two Ga and one Al, at H107, 1.0 Å into the GaAs from interface 2, the lower As-terminated (001) face of GaAs under Al₂O₃", "note": "In HSE06 and r²SCAN H244 starts on Ga9 alone, and not midway in a bond.", "r²SCAN": 1.0}, {"member": "a dangling bond on As, backed by two Ga and one As, at H105, 1.2 Å into the GaAs from interface 1, the upper As-terminated (001) face of GaAs under Al₂O₃", "note": "In HSE06 and r²SCAN H244 starts on As98 alone, and not midway in a bond. In HSE06 the path passes a well of at least 0.27 eV, so it is more than one step, and only one of its tops was climbed. The two paths differ in whether O215–Al223 changes, so some of the functionals' spread may come from that.", "HSE06": 1.36, "HISS": 1.5, "r²SCAN": 1.35}, {"member": "a dangling bond on As, backed by two Ga, at H106, 0.7 Å into the GaAs from interface 1, the upper As-terminated (001) face of GaAs under Al₂O₃", "note": "In HSE06 and r²SCAN H244 starts on As98 alone, and not midway in a bond. In HSE06 and r²SCAN the end's H₂ is stretched, so it is bound to the site and not free. In HSE06 and r²SCAN the program warned that an end may lie above its minimum, which would make the barrier from it too low. In HSE06 the path passes a well of at least 1.11 eV, so it is more than one step, and only one of its tops was climbed. In HSE06 the path dips at least 0.84 eV under its end on that side of the top, so the barrier from that dip is higher. In r²SCAN the path passes a well of at least 1.08 eV, so it is more than one step, and only one of its tops was climbed. In r²SCAN the path dips at least 0.82 eV under its end on that side of the top, so the barrier from that dip is higher.", "HSE06": 1.59, "HISS": 1.66, "r²SCAN": 1.54}]}, {"quantity": "the reverse barrier, in eV", "methods_and_checks": ["Plane-wave PAW DFT, with waves that fade out about a cutoff of 510 eV and end at 561, the one k-point (¼, ¼, ¼) and 0.01 eV of Gaussian smearing. A learned potential proposed each route, and r²SCAN and HSE06 each relaxed its ends and its elastic band, unless a member's note says otherwise. The other hybrids are single points on HSE06's path, and the other functionals on r²SCAN's. Each member has its own lowest route, so the partner atoms can differ, as well as what the series changes. A route has a start and an end. Each is this route's own local minimum, with the reactants or the products side by side, and their lowest form can lie well under it. A site alone was relaxed once from the clean stack's structure, with no search for lower forms. Against 10 measured activation energies of H₂'s reaction with dangling bonds and of the H's loss, with zero-point terms, HSE06 was 0.35 eV off on average (16% of their size). That missed our marks, but beat predicting no change between like cases. The others' mean misses were: HISS 0.36 eV (17%), r²SCAN 0.39 eV (18%). At the Si and Ge of a channel, its barriers counted from H₂ in the gas were on average 0.33 eV too low (21%), and its energies to free an H atom 0.48 eV too high (18%). Some of the measured barriers count from H₂ dissolved in the oxide, which could move that first error by 0.1 eV (6%) either way. Those are all in Si, SiGe, SiC or SiO₂, and no other material's, passivant's or step's energy was checked. For Al₂O₃ on As-terminated GaAs(001), the HSE06 barrier for holes from GaAs into amorphous Al₂O₃, as a mean over its interfaces, is 1.01 eV (36%) over the median of 3 laboratories' measurements, which span 0.7 eV. For Al₂O₃ on As-terminated GaAs(001), the HSE06 barrier for electrons from the valence edge of GaAs into amorphous Al₂O₃, as a mean over its interfaces, is 1.87 eV (54%) under the median of 2 laboratories' measurements. On Al₂O₃ on As-terminated GaAs(001): Its faces' As was allowed to bond to the film's metal but not to O, which sets a large dipole. Eight As atoms there are threefold. In HSE06 the film's bands, and probably its defects' levels with them, lie 1.0 eV lower against the channel than on a cation-terminated (001) face, and the barrier for electrons is 0.4 eV in place of 1.4. Measured barriers are nearer the latter."], "members": [{"member": "a dangling bond on As, backed by two Ga and one Al, at H107, 1.0 Å into the GaAs from interface 2, the lower As-terminated (001) face of GaAs under Al₂O₃", "note": "In HSE06 and r²SCAN H244 starts on Ga9 alone, and not midway in a bond.", "HSE06": 1.1, "HISS": 1.27, "r²SCAN": 1.09}, {"member": "a dangling bond on As, backed by two Ga and one As, at H105, 1.2 Å into the GaAs from interface 1, the upper As-terminated (001) face of GaAs under Al₂O₃", "note": "In HSE06 and r²SCAN H244 starts on As98 alone, and not midway in a bond. In HSE06 the path passes a well of at least 0.27 eV, so it is more than one step, and only one of its tops was climbed. The two paths differ in whether O215–Al223 changes, so some of the functionals' spread may come from that.", "HSE06": 1.27, "HISS": 1.3, "r²SCAN": 1.27}, {"member": "a dangling bond on As, backed by two Ga, at H106, 0.7 Å into the GaAs from interface 1, the upper As-terminated (001) face of GaAs under Al₂O₃", "note": "In HSE06 and r²SCAN H244 starts on As98 alone, and not midway in a bond. In HSE06 and r²SCAN the end's H₂ is stretched, so it is bound to the site and not free. In HSE06 and r²SCAN the program warned that an end may lie above its minimum, which would make the barrier from it too low. In HSE06 the path passes a well of at least 1.11 eV, so it is more than one step, and only one of its tops was climbed. In HSE06 the path dips at least 0.84 eV under its end on that side of the top, so the barrier from that dip is higher. In r²SCAN the path passes a well of at least 1.08 eV, so it is more than one step, and only one of its tops was climbed. In r²SCAN the path dips at least 0.82 eV under its end on that side of the top, so the barrier from that dip is higher.", "HSE06": 0.53, "HISS": 0.49, "r²SCAN": 0.46}], "agreement": {"margin": 0.05, "all methods": {"on_each_member's_sign": {"agree": 3, "disagree": 0}, "on_each_pair's_order": {"agree": 2, "disagree": 0, "too_close_to_tell": 1}}, "HISS against HSE06": {"on_each_member's_sign": {"agree": 3, "disagree": 0}, "on_each_pair's_order": {"agree": 2, "disagree": 0, "too_close_to_tell": 1}, "mean_difference": 0.0533, "mean_absolute_difference_as_percent_of_the_mean_size": 8.3, "mean_absolute_difference_in_changes_between_members_as_percent_of_their_mean_size": 28.4}, "r²SCAN against HSE06": {"on_each_member's_sign": {"agree": 3, "disagree": 0}, "on_each_pair's_order": {"agree": 3, "disagree": 0}, "mean_difference": -0.0267, "mean_absolute_difference_as_percent_of_the_mean_size": 2.8, "mean_absolute_difference_in_changes_between_members_as_percent_of_their_mean_size": 9.5}}}, {"quantity": "the reaction energy, in eV", "methods_and_checks": ["Plane-wave PAW DFT, with waves that fade out about a cutoff of 510 eV and end at 561, the one k-point (¼, ¼, ¼) and 0.01 eV of Gaussian smearing. A learned potential proposed each route, and r²SCAN and HSE06 each relaxed its ends and its elastic band, unless a member's note says otherwise. The other hybrids are single points on HSE06's path, and the other functionals on r²SCAN's. Each member has its own lowest route, so the partner atoms can differ, as well as what the series changes. A route has a start and an end. Each is this route's own local minimum, with the reactants or the products side by side, and their lowest form can lie well under it. A site alone was relaxed once from the clean stack's structure, with no search for lower forms. Against 10 measured activation energies of H₂'s reaction with dangling bonds and of the H's loss, with zero-point terms, HSE06 was 0.35 eV off on average (16% of their size). That missed our marks, but beat predicting no change between like cases. The others' mean misses were: HISS 0.36 eV (17%), r²SCAN 0.39 eV (18%). At the Si and Ge of a channel, its barriers counted from H₂ in the gas were on average 0.33 eV too low (21%), and its energies to free an H atom 0.48 eV too high (18%). Some of the measured barriers count from H₂ dissolved in the oxide, which could move that first error by 0.1 eV (6%) either way. Those are all in Si, SiGe, SiC or SiO₂, and no other material's, passivant's or step's energy was checked. For Al₂O₃ on As-terminated GaAs(001), the HSE06 barrier for holes from GaAs into amorphous Al₂O₃, as a mean over its interfaces, is 1.01 eV (36%) over the median of 3 laboratories' measurements, which span 0.7 eV. For Al₂O₃ on As-terminated GaAs(001), the HSE06 barrier for electrons from the valence edge of GaAs into amorphous Al₂O₃, as a mean over its interfaces, is 1.87 eV (54%) under the median of 2 laboratories' measurements. On Al₂O₃ on As-terminated GaAs(001): Its faces' As was allowed to bond to the film's metal but not to O, which sets a large dipole. Eight As atoms there are threefold. In HSE06 the film's bands, and probably its defects' levels with them, lie 1.0 eV lower against the channel than on a cation-terminated (001) face, and the barrier for electrons is 0.4 eV in place of 1.4. Measured barriers are nearer the latter."], "members": [{"member": "a dangling bond on As, backed by two Ga and one Al, at H107, 1.0 Å into the GaAs from interface 2, the lower As-terminated (001) face of GaAs under Al₂O₃", "note": "In HSE06 and r²SCAN H244 starts on Ga9 alone, and not midway in a bond.", "HSE06": -0.04, "HISS": 0.0, "r²SCAN": -0.09}, {"member": "a dangling bond on As, backed by two Ga and one As, at H105, 1.2 Å into the GaAs from interface 1, the upper As-terminated (001) face of GaAs under Al₂O₃", "note": "In HSE06 and r²SCAN H244 starts on As98 alone, and not midway in a bond. In HSE06 the path passes a well of at least 0.27 eV, so it is more than one step, and only one of its tops was climbed. The two paths differ in whether O215–Al223 changes, so some of the functionals' spread may come from that.", "HSE06": 0.09, "HISS": 0.21, "r²SCAN": 0.08}, {"member": "a dangling bond on As, backed by two Ga, at H106, 0.7 Å into the GaAs from interface 1, the upper As-terminated (001) face of GaAs under Al₂O₃", "note": "In HSE06 and r²SCAN H244 starts on As98 alone, and not midway in a bond. In HSE06 and r²SCAN the end's H₂ is stretched, so it is bound to the site and not free. In HSE06 and r²SCAN the program warned that an end may lie above its minimum, which would make the barrier from it too low. In HSE06 the path passes a well of at least 1.11 eV, so it is more than one step, and only one of its tops was climbed. In HSE06 the path dips at least 0.84 eV under its end on that side of the top, so the barrier from that dip is higher. In r²SCAN the path passes a well of at least 1.08 eV, so it is more than one step, and only one of its tops was climbed. In r²SCAN the path dips at least 0.82 eV under its end on that side of the top, so the barrier from that dip is higher.", "HISS": 1.17, "r²SCAN": 1.08}]}]}